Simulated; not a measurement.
{"film": "amorphous InGaZnO₄ (cooled at 270 K/ps)", "defect": "one added H", "method": "Plane-wave PAW DFT in VASP 6.6.1, with the potentials In_d, Ga_d_GW, Zn, O and H, at 450 eV, in a periodic amorphous cell of about 72 metal atoms, made self-consistent at the one k-point (¼, ¼, ¼). Each run begins with a rough one in PBEsol, which in a charged cell gives a BRMIX warning, as it starts from neutral atoms. Every run is a single point at a structure that r²SCAN relaxed in our DFT code, in a cell that a learned potential had quenched. A defect's structure is a minimum from a search about one site. It needn't be the lowest there, nor its charge the stable one. The cell has one defect for about 100 O, and a uniform background cancels any charge. Its O are matched to the perfect film's by the least movement, which also names any vacant site, and a distance from the defect is from the nearest of that site and its H. r²SCAN and LAK are meta-GGAs, and HSE06 is a screened hybrid. A shift is a core electron's binding energy, as XPS sees it, less its element's mean in the perfect cell. An initial-state shift has no hole, and is that of the depth of r²SCAN's 1s level, for the metals too. A shift with the hole comes from the cost in total energy of taking an electron from one atom's O 1s, In 3d, Ga 2p or Zn 2p shell and out of the cell, while the valence electrons relax, without spin, and the atoms and the other core electrons are held. That cost less the 1s level's depth is set against its mean over eight O, or two atoms of that metal, drawn at random from the perfect cell, and the difference is added to the initial-state shift. A defect's cell is aligned with the perfect one on the levels of the half of the atoms that lie furthest from the defect. The atoms described are any hydroxyl's O, the nearest metal to any H on metal and, where electrons are trapped, the nearby metal or pair of metals whose spheres gain most s electrons in r²SCAN. Beside an H, those must also match the metals that hold the electrons in our DFT code. If that leaves no O or no metal, the most changed one is added, which is that within 4 Å whose 1s level the defect moves most, up or down. In, Ga and Zn count as bonded to O within 2.65, 2.35 and 2.5 Å, and to H within 2.45, 2.2 and 2.25, and H to O within 1.3.", "film's_making": "The film is modelled by 8 cubic, periodic and stoichiometric cells of 168 atoms, with no surface and no hydrogen of their own. A learned potential cooled each from a melt, at 270 K/ps from 1,900 to 700 K, at no pressure. r²SCAN relaxed the cells to zero pressure, though a cube keeps a shear stress of about 1 GPa, and aged them: it put a vacancy (neutral, and +2) or a proton at each O, or a hydride beside each metal atom, relaxed, undid that and relaxed again, and kept any form that was over 0.04 eV lower with no O–O or metal–metal bond. A wider search can still find lower ones. A sputtered or ALD film isn't made so, and its structure may differ.", "known_errors": "An initial-state shift can have the wrong sign beside a defect: in our first 450 or so defects, r²SCAN's hole added 0.4 to 1.0 eV at a hydroxyl, and took 0.3 to 1.0 eV from a metal with trapped electrons, 0.2 ± 0.1 from a hydride's metal and 0.1 ± 0.2 from an O beside a vacancy. Beside a charged defect that was alone, with no free carriers, the shifts would be roughly 0.2 eV higher for each positive charge and lower for each negative one, which can be 100% of them, and that isn't added. The few drawn atoms leave the zero of the shifts with a hole unsure by about 0.04 eV, or 8% of a shift of 0.5 eV. In five defects' cells, a cutoff of 600 eV or four k-points moved r²SCAN's shifts by at most 0.01 eV, or 2% of their mean size. Between gases, such shifts were within about 5% of those of PySCF with all electrons, though each metal had only two or three gases. No larger cell was tried, and no second code has repeated a film.", "lab_check": "Against hydroxyls' measured O 1s shifts in eight crystalline hydroxides and oxyhydroxides, r²SCAN's were 14% (0.16 eV) off on average, mostly too small, which passes our bar of 25%. LAK's and HSE06's were 12% off. In amorphous InGaZnO₄, ZnGa₂O₄ and ZnAl₂O₄, seven separations of O 1s from a metal's line, less the same in that metal's own oxide, were 92% (0.23 eV) off in r²SCAN, which misses that bar, though the sources themselves scatter by 0.1 to 0.3 eV. The shifts of metal–metal bonds in GaSe and InSe had the right sign and were 33% too small, but are too few for a test. No shift at a vacancy or a hydride was checked.", "series": "XPS shifts: added H atoms in amorphous InGaZnO₄ (cooled at 270 K/ps)", "cell": {"name": "cell 8, site 107", "atoms_with_no_defect": "In24 Ga24 Zn24 O96", "side_Å": 12.96, "film's_density_g/cm³": 5.75}, "charge": "−1", "hydrogen_is": "H on metal", "atoms_within_4_Å_of_the_defect_or_described_below,_by_their_numbers_in_this_cell,_xyz_in_Å": "H 168: 0.00 0.00 0.00; Zn 51: 1.03 1.26 -0.17; Zn 69: -0.07 -1.23 1.30; O 116: -2.19 -0.88 1.05; In 2: -2.27 -1.11 -1.02; O 141: 1.88 0.52 -1.92; O 107: 1.55 -0.24 2.30; O 77: -0.99 -2.73 -1.01; Zn 49: 0.35 0.78 -3.06; O 79: 0.41 3.16 -0.38; O 117: -1.30 -0.46 -2.91; O 102: 1.25 -2.81 1.21; O 83: 2.78 1.72 0.56; O 75: 0.03 2.41 2.38; O 76: -3.21 0.90 -1.02; Zn 56: 3.30 0.09 1.44; Ga 46: 1.19 1.34 3.23; O 127: 3.47 -1.32 0.06; Ga 24: 3.34 -0.57 -1.58; O 157: -0.88 2.32 -2.88; Zn 61: -0.22 -2.63 -2.77; O 90: -0.39 -2.33 3.06; In 18: -3.69 0.54 1.12", "about_this_form": ["This form is a minimum in r²SCAN, but not in HSE06. Relaxing it in HSE06 in our DFT code led to another structure, with a move of 0.9 Å. All values here, HSE06's included, are at r²SCAN's structure.", "This form came from a search for H on metal, which usually isn't the lowest at this charge: in r²SCAN a hydroxyl beside a metal–metal bond is often lower."], "atoms": [{"line": "O 1s of atom 75", "is": "the most changed O within 4 Å", "neighbours_(and_how_many_O_each_metal_has)": "Ga at 1.78 Å (4 O), Ga at 1.79 Å (4 O)", "from_the_defect_Å": 3.39, "in_the_perfect_film": "Ga at 1.83 Å (4 O), Ga at 1.84 Å (4 O), Zn at 2.03 Å (4 O)", "moved_from_there_Å": 0.61, "initial-state_shift_in_r²SCAN_eV": -0.9, "of_which_the_change_from_the_perfect_film_eV": -0.97, "shift_with_the_hole_eV": {"r²SCAN": -0.49, "LAK": -0.48, "HSE06": -0.54}}, {"line": "Zn 2p of atom 51", "is": "the nearest metal to an H on metal", "neighbours": "O at 1.95, 2.01 and 2.08 Å; H at 1.64 Å; nearest metal Zn at 3.01 Å", "from_the_defect_Å": 1.64, "in_the_perfect_film": "O at 1.92, 1.97, 2.03 and 2.07 Å; nearest metal Ga at 2.77 Å", "moved_from_there_Å": 0.36, "initial-state_shift_in_r²SCAN_eV": 0.23, "of_which_the_change_from_the_perfect_film_eV": 0.24, "shift_with_the_hole_eV": {"r²SCAN": -0.07, "LAK": -0.07, "HSE06": -0.11}}], "other_atoms_within_4_Å": {"columns": "the atom (and its neighbours), its distance from the defect in Å, its initial-state shift in r²SCAN, and the change in that from the perfect film, in eV", "rows": ["Zn 69 (4 O and 1 H, was 4 O) 1.79 0.09 -0.01", "O 116 (In2Zn) 2.58 -0.55 -0.68", "In 2 (5 O) 2.72 -0.15 -0.21", "O 141 (GaZn3, was GaZn2) 2.74 0.06 -0.11", "O 107 (GaZn3) 2.78 -0.30 -0.22", "O 77 (InGaZn) 3.07 -0.29 -0.23", "Zn 49 (4 O) 3.18 0.25 -0.02", "O 79 (Ga2Zn) 3.21 -0.04 -0.05", "O 117 (In2GaZn2, was In2GaZn) 3.22 0.45 -0.03", "O 102 (Ga2Zn) 3.31 -0.56 -0.17", "O 83 (GaZn2) 3.32 -0.51 0.01", "O 76 (In4, was In4Zn) 3.49 -0.16 -0.37", "Zn 56 (4 O) 3.60 -0.72 0.00", "Ga 46 (4 O) 3.69 -0.56 -0.28", "O 127 (Ga2Zn) 3.72 -0.06 0.01", "Ga 24 (4 O) 3.74 -0.05 -0.04", "O 157 (In2GaZn, was InGaZn) 3.80 0.07 -0.04", "Zn 61 (4 O, was 3 O) 3.82 -0.14 -0.41", "O 90 (Ga2Zn2) 3.86 -0.02 -0.06", "In 18 (5 O) 3.90 -0.26 -0.37"]}, "initial-state_shifts_in_r²SCAN_of_the_cell's_96_O": {"mean_change_from_the_perfect_film_of_the_13_within_4_Å_eV": -0.22, "greatest_eV": {"here": 0.96, "at_the_same_sites_in_the_perfect_film": 0.92}, "number_over_+0.8_eV": {"here": 3, "at_the_same_sites_in_the_perfect_film": 5}}, "rough_addition_to_the_shifts_beside_the_defect_if_it_were_alone,_with_no_background_or_free_carriers,_as_a_point_charge_in_the_film's_calculated_static_permittivity_eV": -0.21, "mean_seconds_for_one_hole_on_16_vCPUs,_with_the_last_two_starting_from_r²SCAN's_orbitals": {"the start in PBEsol": 296, "r²SCAN": 528, "LAK": 518, "HSE06": 2773}, "run_times": ["r²SCAN ground state, with core levels and field gradients, in VASP, 2 runs (168 to 169 atoms): 554 to 765 s each on 16 vCPUs (AMD EPYC, Intel Xeon).", "single points with a core hole in r²SCAN, then LAK, then HSE06, in VASP, 2 runs (169 atoms): 4,016 to 4,218 s each on 16 vCPUs (Intel Xeon).", "LAK ground state, with core levels and field gradients, in VASP (169 atoms): 908 s on 16 vCPUs (Intel Xeon).", "HSE06 ground state, with core levels and field gradients, in VASP (169 atoms): 3,770 s on 16 vCPUs (AMD EPYC)."]}